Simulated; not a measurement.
{"formula": "Ba3Mn2RuO9", "space_group": "R3m", "property": "Bader charges", "method": {"name": "r²SCAN+U (U = 1.7 eV on Mn), with Bader's analysis of the density", "program": "our DFT code", "known_error": "In our tests on over 100 crystals, our DFT code's and VASP's mean charges of an element differed by 0.01 e in the median, and by about 0.3 e at most, in perchlorates, where our DFT code's match a calculation with all the electrons."}, "notes": ["Sites are numbered by element in the order of the structure's list, and are given only where an element's atoms differ by 0.05 e or more.", "A Bader charge is not an oxidation state: in a salt it's usually smaller, and in an alloy it also counts how the atoms share the space.", "Our own script averages the atoms' charges, and gives any maximum of the density on a bond between two like atoms of a non-metal or metalloid to those atoms.", "The remaining notes are on the crystal's structure and ground state.", "r²SCAN+U can choose the wrong magnetic order, or give one to a crystal that really has none."], "caution": "The crystal's structure or ground state is in some doubt; see the notes after the results.", "structure": {"cell": {"a": 5.711, "c": 21.327}, "sites": [["Ba", "3a", 0, 0, 0], ["Ba", "3a", 0, 0, 0.217], ["Ba", "3a", 0, 0, 0.4371], ["Mn", "3a", 0, 0, 0.7204], ["Mn", "3a", 0, 0, 0.8366], ["Ru", "3a", 0, 0, 0.6014], ["O", "9b", 0.1466, 0.8534, 0.7776], ["O", "9b", 0.1706, 0.8294, 0.5508], ["O", "9b", 0.1831, 0.8169, 0.3302]], "relaxed_in": "r²SCAN+U (U = 1.7 eV on Mn)", "starting_structure": "a calculated one from the Materials Project"}, "values": {"mean_charges_e": {"Ba": 1.63, "Mn": 1.93, "Ru": 1.8, "O": -1.17}, "charges_of_unlike_sites_e": {"Mn1": 1.9, "Mn2": 1.96, "O1": -1.16, "O2": -1.2, "O3": -1.14}, "mean_basin_volumes_Å3": {"Ba": 22.0, "Mn": 6.6, "Ru": 10.4, "O": 12.3}}, "ground_state": {"method": "r²SCAN+U", "program": "our DFT code", "energy_above_hull_meV_per_atom": 12, "magnetic_order": "antiferromagnetic", "kind_of_order_is_decided_in_this_method": false}, "notes_on_the_results": {"notes": ["The remaining notes are on the crystal's structure and ground state.", "The magnetic order is in doubt, since the runs that ranked the orders may have filled the orbitals differently.", "In its magnetic order, a distortion strains the crystal by up to 0.7% and shifts atoms by up to 0.03 Å, which is averaged out in the structure that is given.", "The crystal has moments on Ru, which has no U, and in our tests on such compounds the gap in r²SCAN+U was typically a third of HSE06's.", "The ground state leaves out spin–orbit coupling, which is strong on Ru, and can change or remove the moments, and with them the order and any gap."]}, "run_times": {"this_property": ["Our DFT code, r²SCAN+U single point with Bader charges (30 atoms, 100 k-points, spin-polarised): 96 s on 16 vCPUs (AMD EPYC)."]}}